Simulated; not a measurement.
{"formula": "Sr2RhPdN", "space_group": "P4/mmm", "property": "Bader charges", "method": {"name": "r²SCAN, with Bader's analysis of the density", "program": "our DFT code", "known_error": "In our tests on over 100 crystals, our DFT code's and VASP's mean charges of an element differed by 0.01 e in the median, and by about 0.3 e at most, in perchlorates, where our DFT code's match a calculation with all the electrons."}, "notes": ["A Bader charge is not an oxidation state: in a salt it's usually smaller, and in an alloy it also counts how the atoms share the space.", "Our own script averages the atoms' charges, and gives any maximum of the density on a bond between two like atoms of a non-metal or metalloid to those atoms.", "Electrons between the atoms, as in an electride, count as an atom's unless the density has a maximum there."], "values": {"mean_charges_e": {"Sr": 1.39, "Rh": -0.22, "Pd": -1.24, "N": -1.31}, "mean_basin_volumes_Å3": {"Sr": 18.6, "Rh": 24.6, "Pd": 33.4, "N": 12.8}}, "structure": {"cell": {"a": 5.369, "c": 3.745}, "sites": [["Sr", "2e", 0, 0.5, 0.5], ["Rh", "1a", 0, 0, 0], ["Pd", "1c", 0.5, 0.5, 0], ["N", "1b", 0, 0, 0.5]], "relaxed_in": "r²SCAN", "starting_structure": "a calculated one from the Alexandria database"}, "ground_state": {"method": "r²SCAN", "program": "our DFT code", "energy_above_hull_meV_per_atom": 37, "magnetic_order": "none"}, "run_times": {"this_property": ["Our DFT code, r²SCAN single point with Bader charges (5 atoms, 784 k-points): 8 s on 4 vCPUs (AMD EPYC)."]}}